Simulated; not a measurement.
{"formula": "V12Ga3Sb", "space_group": "Pmmm", "property": "orbital make-up of the electronic states", "method": {"name": "r²SCAN, with Löwdin's projections of the states", "program": "our DFT code", "known_error": "In our tests on 61 crystals, our DFT code and VASP agreed within 0.05 eV on a centre and 1 point on a share nine times in ten, but another choice of orbitals often changes a share by 10 to 60% of itself, and typically moves a centre by 0.1 eV, or by 0.3 for an early metal's d and 0.7 for a metal's p."}, "notes": ["Our DFT code projects the states on free atoms' orbitals, made orthogonal by Löwdin's method, and our own script averages over energy, so counts and shares are approximate.", "A shell's centre is the mean energy of the middle 80% of its filled states, over all its element's atoms, and its marks are the means around their 10% and 90% points. Its count includes its share of the bonds, so a formally empty shell has one too.", "Energies are from the Fermi level, and states are counted down to −17 eV. A shell may have gaps between its marks, so its centre is a mean and needn't be a level. Weight in a distant band can pull a mark far out, and the centre too.", "Densities of states are of both spins, and are converged to about 5%, except beside narrow peaks and in dips. Those at the Fermi level are averaged over about 0.1 eV, so beside a steep edge they take in its tail.", "The rest of the states lies in shells that aren't named, such as most elements' outer s, or in no orbital, as between the atoms. Most metals' empty p shells aren't projected on, so their neighbours' counts and shares take in part of that weight.", "These states are calculated without spin–orbit coupling, which would split Sb 5p.", "The remaining notes are on the crystal's structure and ground state.", "r²SCAN can give a metal moments that are too large, or that the real one lacks, and can choose the wrong order."], "caution": "The crystal's structure or ground state is in some doubt; see the notes after the results.", "values": {"filled_shells": {"V 3d": {"electrons_per_atom": 4.0, "centre_eV": -1.53, "lower_mark_eV": -3.6, "upper_mark_eV": -0.3}, "Ga 4s": {"electrons_per_atom": 1.2, "centre_eV": -7.31, "lower_mark_eV": -8.3, "upper_mark_eV": -4.5}, "Ga 4p": {"electrons_per_atom": 2.8, "centre_eV": -2.84, "lower_mark_eV": -4.8, "upper_mark_eV": -1.0}, "Sb 5s": {"electrons_per_atom": 1.4, "centre_eV": -11.05, "lower_mark_eV": -11.5, "upper_mark_eV": -7.7}, "Sb 5p": {"electrons_per_atom": 3.7, "centre_eV": -4.52, "lower_mark_eV": -5.6, "upper_mark_eV": -2.0}}, "states_at_the_fermi_level_per_eV_per_atom": 0.97, "mean_states_per_eV_per_atom_in_ranges_from_the_fermi_level": {"−1.5 to 0 eV": 1.11, "−0.3 to 0 eV": 1.07, "0 to 0.3 eV": 1.04, "0 to 1.5 eV": 0.77}, "shares_at_the_fermi_level_percent": {"V 3d": 88, "Ga 4p": 4, "Sb 5p": 1, "the rest": 7}, "states_at_the_fermi_level_per_eV_per_atom_of_its_element": {"V 3d": 1.13, "Ga 4s": 0.019, "Ga 4p": 0.21, "Sb 5s": 0.012, "Sb 5p": 0.11}}, "structure": {"cell": {"a": 4.808, "b": 4.836, "c": 9.642}, "sites": [["V", "2i", 0.2545, 0, 0], ["V", "2j", 0.237, 0, 0.5], ["V", "2r", 0, 0.5, 0.1212], ["V", "2r", 0, 0.5, 0.3639], ["V", "4v", 0.5, 0.2464, 0.2427], ["Ga", "1f", 0.5, 0.5, 0], ["Ga", "2q", 0, 0, 0.2495], ["Sb", "1h", 0.5, 0.5, 0.5]], "relaxed_in": "r²SCAN", "starting_structure": "a calculated one from the Alexandria database"}, "ground_state": {"method": "r²SCAN", "program": "our DFT code", "energy_above_hull_meV_per_atom": 41, "magnetic_order": "antiferromagnetic"}, "notes_on_the_results": {"notes": ["Within 1.5 eV of the Fermi level the density of states, per eV and atom and averaged over about 0.1 eV, is highest (1.44) at the lower end of that range. Within 1.5 eV of the Fermi level it is lowest (0.49) at +0.60 eV.", "The remaining notes are on the crystal's structure and ground state.", "In its magnetic order, a distortion shifts atoms by up to 0.03 Å, which is averaged out in the structure that is given."]}, "run_times": {"this_property": ["Our DFT code, r²SCAN single point with density of states (32 atoms, 128 k-points, 686-point k-mesh for the density of states, spin-polarised): 11 min on 16 vCPUs (AMD EPYC)."]}}